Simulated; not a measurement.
{"formula": "Ba2Pt2Al", "space_group": "C2/c", "property": "orbital make-up of the electronic states", "method": {"name": "r²SCAN, with Löwdin's projections of the states", "program": "our DFT code", "known_error": "In our tests on 61 crystals, our DFT code and VASP agreed within 0.05 eV on a centre and 1 point on a share nine times in ten, but another choice of orbitals often changes a share by 10 to 60% of itself, and typically moves a centre by 0.1 eV, or by 0.3 for an early metal's d and 0.7 for a metal's p."}, "notes": ["Our DFT code projects the states on free atoms' orbitals, made orthogonal by Löwdin's method, and our own script averages over energy, so counts and shares are approximate.", "A shell's centre is the mean energy of the middle 80% of its filled states, over all its element's atoms, and its marks are the means around their 10% and 90% points. Its count includes its share of the bonds, so a formally empty shell has one too.", "Energies are from the Fermi level, and states are counted down to −12 eV, or −17 for Ba 5p and Al 3p. A shell may have gaps between its marks, so its centre is a mean and needn't be a level. Weight in a distant band can pull a mark far out, and the centre too.", "Densities of states are of both spins, and are converged to about 5%, except beside narrow peaks and in dips. Those at the Fermi level are averaged over about 0.1 eV, so beside a steep edge they take in its tail.", "The rest of the states lies in shells that aren't named, such as most elements' outer s, or in no orbital, as between the atoms. Most metals' empty p shells aren't projected on, so their neighbours' counts and shares take in part of that weight.", "The empty d shell of Ba is projected on for the shares, and not for the counts.", "The d shell of Ba is wide enough to take in part of the neighbours' states, so its weight at the Fermi level can be too high.", "These states are calculated without spin–orbit coupling, which would split Ba 5p and Pt 5d."], "structure": {"cell": {"a": 10.402, "b": 6.374, "c": 8.066, "beta": 101.49}, "sites": [["Ba", "8f", 0.1497, 0.1249, 0.1456], ["Pt", "8f", 0.1233, 0.3738, 0.5049], ["Al", "4e", 0, 0.5929, 0.25]], "relaxed_in": "r²SCAN", "starting_structure": "a calculated one from the Alexandria database"}, "values": {"filled_shells": {"Ba 5p": {"electrons_per_atom": 6.0, "centre_eV": -13.85, "lower_mark_eV": -14.4, "upper_mark_eV": -13.2}, "Pt 5d": {"electrons_per_atom": 9.3, "centre_eV": -3.19, "lower_mark_eV": -4.3, "upper_mark_eV": -2.2}, "Al 3p": {"electrons_per_atom": 2.5, "centre_eV": -2.61, "lower_mark_eV": -6.6, "upper_mark_eV": -0.3}}, "states_at_the_fermi_level_per_eV_per_atom": 0.25, "mean_states_per_eV_per_atom_in_ranges_from_the_fermi_level": {"−1.5 to 0 eV": 0.41, "−0.3 to 0 eV": 0.45, "0 to 0.3 eV": 0.27, "0 to 1.5 eV": 0.67}, "shares_at_the_fermi_level_percent": {"Ba 5d": 35, "Al 3p": 30, "Pt 5d": 15, "the rest": 20}, "states_at_the_fermi_level_per_eV_per_atom_of_its_element": {"Ba 5d": 0.22, "Pt 5d": 0.095, "Al 3p": 0.37}}, "ground_state": {"method": "r²SCAN", "program": "our DFT code", "energy_above_hull_meV_per_atom": 51, "magnetic_order": "none"}, "notes_on_the_results": {"notes": ["Within 1.5 eV of the Fermi level the density of states, per eV and atom and averaged over about 0.1 eV, is highest (0.96) at the upper end of that range. Within 1.5 eV of the Fermi level it is lowest (0.22) at +0.05 eV."]}, "run_times": {"this_property": ["Our DFT code, r²SCAN single point with density of states, 2 runs (10 atoms, 245 k-points, 1,296-point k-mesh for the density of states): 77 to 85 s each on 16 vCPUs (Intel Xeon).", "Of these, the runs added for the analysis of the shells (methods run: r²SCAN) used 23 vCPU-minutes.", "Of these, the runs added for the analysis of the Fermi level (methods run: r²SCAN) used 21 vCPU-minutes.", "A calculation may also rest on runs that weren't added for it."]}}